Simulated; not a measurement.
{"formula": "PdAg2Ga8", "space_group": "C2/m", "property": "electric field gradients and quadrupole couplings", "method": {"name": "r²SCAN", "program": "dft", "known_error": "In our tests on 74 crystals, 83 quadrupole couplings of various elements lay typically 10% from the measured ones, and within 25% four times in five, though small ones can be far off."}, "notes": ["The gradients are for atoms at rest. Vzz is the tensor's principal value of largest size. A coupling is the size of eQVzz/h, for the isotope's tabulated quadrupole moment Q (Stone, IAEA, INDC(NDS)-0833, 2021). A site's number counts its element's sites in the structure's order."], "caution": "Some of these results are doubtful; see the notes after them.", "structure": {"cell": {"a": 17.097, "b": 4.282, "c": 5.379, "beta": 95.84}, "sites": [["Pd", "2a", 0, 0, 0], ["Ag", "4i", 0.3166, 0, 0.4391], ["Ga", "4i", 0.1301, 0, 0.8076], ["Ga", "4i", 0.1216, 0, 0.3114], ["Ga", "4i", 0.2929, 0, 0.9193], ["Ga", "4i", 0.5114, 0, 0.7348]], "relaxed_in": "r²SCAN", "starting_structure": "a calculated one from the Alexandria database"}, "values": {"sites": {"Pd": {"Vzz_1e21_V_per_m2": null}, "Ag": {"Vzz_1e21_V_per_m2": 5.59, "asymmetry": 0.36}, "Ga1": {"Vzz_1e21_V_per_m2": -3.08, "asymmetry": 0.3, "Vzz_axis": "towards a neighbouring Pd", "isotope": "69Ga", "quadrupole_coupling_size_MHz": 12.7, "highest_NQR_line_MHz": 6.46}, "Ga2": {"Vzz_1e21_V_per_m2": -7.57, "asymmetry": 0.55, "Vzz_axis": "at 21° to its shortest bond (to Pd)", "isotope": "69Ga", "quadrupole_coupling_size_MHz": 31.3, "highest_NQR_line_MHz": 16.4}, "Ga3": {"Vzz_1e21_V_per_m2": -3.85, "asymmetry": 0.63, "Vzz_axis": "towards a neighbouring Ag", "isotope": "69Ga", "quadrupole_coupling_size_MHz": 15.9, "highest_NQR_line_MHz": 8.46}, "Ga4": {"Vzz_1e21_V_per_m2": 11.8, "asymmetry": 0.19, "Vzz_axis": "along a", "isotope": "69Ga", "quadrupole_coupling_size_MHz": 48.9, "highest_NQR_line_MHz": 24.6}}}, "ground_state": {"method": "r²SCAN", "program": "dft", "energy_above_hull_meV_per_atom": 74, "magnetic_order": "none"}, "notes_on_the_results": {"notes": ["In 10²¹ V/m², Vzz comes out as −1.53 (asymmetry 0.68) at Pd. That isn't given as a value, since it changes much with the k-points.", "At Ga1, a coarser mesh of k-points changes the gradient by 6%.", "By Löwdin's projections, Ga2's p orbital along the axis of Vzz holds 0.78 electrons, and the two across it 0.63 each on average; Ga3's p orbital along the axis of Vzz holds 0.79 electrons, and the two across it 0.62 each on average; Ga4's p orbital along the axis of Vzz holds 0.48 electrons, and the two across it 0.70 each on average. These counts move charge from anions to cations, so they compare only between sites with like neighbours, and to about 0.03 electron. In our tests such counts followed large changes of a gradient, but not always those of about 10%.", "At Ag, a coarser mesh of k-points may change the gradient by up to a quarter, or by 0.04 × 10²¹ V/m² where it is small."]}, "run_times": {"this_property": ["r²SCAN single point with electric field gradients, 2 runs (11 atoms): 18 s (480 k-points) and 26 s (1,050 k-points) on 16 vCPUs (AMD EPYC).", "r²SCAN single point (11 atoms, 480 k-points): 18 s on 16 vCPUs (AMD EPYC).", "Together these used 17 vCPU-minutes."]}}